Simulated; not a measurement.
{"formula": "CeSe2S", "space_group": "P2_1/m", "property": "orbital make-up of the electronic states", "method": {"name": "r²SCAN+rVV10, with Löwdin's projections of the states", "program": "our DFT code", "known_error": "In our tests on 61 crystals, our DFT code and VASP agreed within 0.05 eV on a centre and 1 point on a share nine times in ten, but another choice of orbitals often changes a share by 10 to 60% of itself, and typically moves a centre by 0.1 eV, or by 0.3 for an early metal's d and 0.7 for a metal's p."}, "notes": ["Our DFT code projects the states on free atoms' orbitals, made orthogonal by Löwdin's method, and our own script averages over energy, so counts and shares are approximate.", "A shell's centre is the mean energy of the middle 80% of its filled states, over all its element's atoms, and its marks are the means around their 10% and 90% points. Its count includes its share of the bonds, so a formally empty shell has one too.", "Energies are from the valence-band top, and states are counted down to −12 eV, or −17 for Ce 5d, Se 4p and S 3p. A shell may have gaps between its marks, so its centre is a mean and needn't be a level. Weight in a distant band can pull a mark far out, and the centre too.", "The shares of the highest filled and the lowest empty state are means over any states that are degenerate with them. Those within 0.3 eV can differ, since a flatter band nearby can outweigh that state.", "The rest of the states lies in shells that aren't named, such as most elements' outer s, or in no orbital, as between the atoms. Most metals' empty p shells aren't projected on, so their neighbours' counts and shares take in part of that weight.", "The d shell of Ce is wide enough to take in part of the neighbours' states, so its weight in the filled states can be too high.", "These states are calculated without spin–orbit coupling, which would split Ce 4f and Se 4p.", "The remaining notes are on the crystal's structure and ground state.", "r²SCAN leaves the 4f electron of trivalent Ce at the Fermi level, which can make an insulator a metal. A partly filled 4f shell has several states in r²SCAN, and a calculation can end in one that is up to 0.1 eV per atom above the lowest."], "caution": "The crystal's structure or ground state is in some doubt; see the notes after the results.", "values": {"filled_shells": {"Ce 5d": {"electrons_per_atom": 2.2, "centre_eV": null, "lower_mark_eV": null, "upper_mark_eV": -0.6}, "Ce 4f": {"electrons_per_atom": 1.0, "centre_eV": -0.91, "lower_mark_eV": -2.4, "upper_mark_eV": -0.2}, "Se 4p": {"electrons_per_atom": 4.1, "centre_eV": -2.17, "lower_mark_eV": -4.6, "upper_mark_eV": -0.3}, "S 3p": {"electrons_per_atom": 4.5, "centre_eV": -2.24, "lower_mark_eV": -3.5, "upper_mark_eV": -1.0}}, "shares_within_0.3_eV_of_the_valence_band_top_percent": {"Se 4p": 68, "Ce 4f": 18, "Ce 5d": 8, "S 3p": 4, "the rest": 2}, "shares_within_0.3_eV_of_the_conduction_band_bottom_percent": {"Ce 4f": 96, "Se 4p": 2, "Ce 5d": 1}, "shares_of_the_highest_filled_state_percent": {"Se 4p": 69, "Ce 4f": 26, "Ce 5d": 3, "the rest": 2}, "shares_of_the_lowest_empty_state_percent": {"Ce 4f": 97, "Ce 5d": 2, "the rest": 1}}, "structure": {"cell": {"a": 5.504, "b": 4.096, "c": 9.356, "beta": 97.28}, "sites": [["Ce", "2e", 0.2187, 0.25, 0.3551], ["Se", "2e", 0.0466, 0.25, 0.8238], ["Se", "2e", 0.6293, 0.25, 0.8443], ["S", "2e", 0.735, 0.25, 0.4419]], "relaxed_in": "r²SCAN+rVV10", "starting_structure": "a guess, made by putting other elements into another crystal's structure, and relaxing or resizing it with learned potentials"}, "ground_state": {"method": "r²SCAN+rVV10", "program": "our DFT code", "energy_above_hull_meV_per_atom": 12, "magnetic_order": "none"}, "notes_on_the_results": {"notes": ["Part of Ce 5d lies far down, among the s bands, which pull its lower mark down to −11.9 eV, and can pull its centre too, which comes out at −3.42 eV, so neither is given as a value.", "The remaining notes are on the crystal's structure and ground state.", "Another structure of this formula, one from Alexandria in space group Cmcm, lies 11 meV per atom below the crystal.", "At its size, the gap in r²SCAN+rVV10 is typically 20 to 40% too narrow, by our tests, and can be under half the real one.", "Its Ce comes out tetravalent, with no moment, which is doubtful in a compound without N, O, F or Cl: in our tests Ce was trivalent in all 30 such compounds that had a gap and a measured structure, though most of their formulas ask for that. So the real crystal, if it exists, may have moments on Ce, and then a narrower gap or none, whatever the method's usual error."]}, "run_times": {"this_property": ["Our DFT code, r²SCAN+rVV10 single point with density of states (8 atoms, 168 k-points, 840-point k-mesh for the density of states): 32 s on 16 vCPUs (Intel Xeon)."]}}